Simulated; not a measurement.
{"formula": "BaWN3", "space_group": "C2", "property": "band gap", "method": {"name": "HSE06, without phonons or spin–orbit coupling, but for the values that name the coupling", "program": "dft", "known_error": "In our tests on 150 semiconductors to which it gave 1 to 4 eV, HSE06 missed the measured gap by 0.3 eV on average, and was up to about 1 eV too narrow in ionic ones."}, "notes": ["The change that spin–orbit coupling makes to the gap is from HSE06 made self-consistent with it.", "Coordinates of k are in the reciprocal axes of the conventional cell."], "caution": "The crystal's structure or ground state is in some doubt; see the notes after the results.", "values": {"band_gap_eV": 1.61, "gap_type": "indirect", "valence_top_at": "zone-boundary point k = (1, 0, −0.5)", "conduction_bottom_at": "Γ", "least_direct_gap_eV": 2.25, "least_direct_gap_at": "Γ", "band_gap_with_spin_orbit_eV": 1.62, "least_direct_gap_with_spin_orbit_eV": 2.26}, "structure": {"cell": {"a": 7.617, "b": 11.19, "c": 5.5, "beta": 128.35}, "sites": [["Ba", "4c", 0.2386, 0, 0.4746], ["W", "4c", 0.1869, 0.2651, 0.9206], ["N", "2a", 0, 0.1857, 0], ["N", "2b", 0, 0.3172, 0.5], ["N", "4c", 0.0985, 0.6628, 0.0277], ["N", "4c", 0.1825, 0.8993, 0.8726]], "relaxed_in": "r²SCAN", "starting_structure": "a calculated one from the Alexandria database"}, "ground_state": {"method": "r²SCAN", "program": "dft", "energy_above_hull_meV_per_atom": 77, "band_gap_eV": 1.08, "band_gap_with_spin_orbit_eV": 1.09, "magnetic_order": "none"}, "notes_on_the_results": {"notes": ["The remaining notes are on the crystal's structure and ground state.", "Another structure of this formula, one from the Materials Project in space group P2_1/c, lies 40 meV per atom below the crystal."]}, "run_times": {"this_property": ["HSE06 single point with band energies, 2 runs (10 atoms): 10 s (3×3×3 k-mesh, bands at 1 k-point) and 30 s (90 k-points, bands at 7 k-points) on 16 vCPUs (Intel Xeon).", "HSE06+SOC single point with band energies (10 atoms, 3×3×3 k-mesh, bands at 1 k-point): 44 s on 16 vCPUs (Intel Xeon).", "Together these used 22 vCPU-minutes."]}}